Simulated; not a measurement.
{"formula": "Pd2Si", "space_group": "P-62m", "property": "relaxed structure and ground state", "method": {"name": "B3LYP", "program": "dft", "in_general": "The crystal is relaxed with density functional theory in a plane-wave PAW code, using B3LYP, a hybrid functional that was fitted to molecules, with a fifth of exact exchange, with spin. DFT starts from a learned potential's guess (PET-MAD or PET-OMat) where that lies near the starting structure, and from the starting structure too where the guess goes far. A few collinear magnetic orders are tried wherever a moment survives, and the relaxation keeps the starting symmetry unless such an order lowers it. All this is at 0 K, for perfectly ordered crystals, without zero-point energy, spin–orbit coupling, a Hubbard U or long-range dispersion forces. Here r²SCAN relaxes each crystal first and searches its magnetic orders. B3LYP then relaxes it again on a coarser k-mesh, and its energy is corrected to the usual mesh by the change that r²SCAN shows between the two. In HSE06, where we tested it, that leaves an error of about 2 meV per atom in an insulator, and up to 20 in a metal. Where both functionals give a crystal no moments and a gap of over 0.15 eV, and r²SCAN shows that the coarser mesh displaces its structure, that is corrected in the same way."}, "notes": ["B3LYP began from r²SCAN's result, and ran on a coarser k-mesh. Its energy is corrected to the usual mesh by the change that r²SCAN shows between the two, which in a metal leaves it uncertain by 5 to 20 meV per atom."], "structure": {"cell": {"a": 6.525, "c": 3.6}, "sites": [["Pd", "3f", 0.3915, 0, 0], ["Pd", "3g", 0.7327, 0, 0.5], ["Si", "1a", 0, 0, 0], ["Si", "2d", "1/3", "2/3", 0.5]], "relaxed_in": "B3LYP", "starting_structure": "a measured one from the Crystallography Open Database", "before_relaxation": {"space_group": "P-62m", "cell": {"a": 6.496, "c": 3.433}, "sites": [["Pd", "3f", 0.3938, 0, 0], ["Pd", "3g", 0.7364, 0, 0.5], ["Si", "1a", 0, 0, 0], ["Si", "2d", "1/3", "2/3", 0.5]]}}, "values": {"volume_Å3_per_atom": 14.75, "density_g_per_cm3": 9.04, "formation_energy_eV_per_atom": -0.645, "band_gap_eV": 0.0, "magnetic_order": "none"}, "measured": ["Measured at an unlisted temperature: a = 6.496 Å and c = 3.433 Å (Acta Chemica Scandinavica 20, 2381, 1966; COD 9017376). The relaxed volume is 5.8% larger. In the measured cell, the relaxed fractional coordinates put every atom within 0.03 Å of its measured place."], "notes_on_the_results": {"notes": ["Relaxed Pd₂Si: space group P-62m, 9 atoms in the primitive cell, 14.75 Å³ per atom, 9.04 g/cm³", "Neighbours: Pd1 has 5 Si (1 at 2.55 and 4 at 2.70 Å) and 6 Pd (2 at 2.86 and 4 at 2.89 Å). Pd2 has 4 Si (2 at 2.42 and 2 at 2.51 Å) and 8 Pd (2 at 2.86, 4 at 2.89 and 2 at 3.02 Å) [distorted cuboctahedron]. Si1 has 9 Pd (6 at 2.51 and 3 at 2.55 Å) [tricapped trigonal prism]. Si2 has 9 Pd (3 at 2.42 and 6 at 2.70 Å). The shortest Si–Si distance is 3.60 Å.", "Formation energy: −0.645 eV per atom, from fcc Pd (space group Fm-3m, ferromagnetic in the lowest state that our search found in B3LYP, unlike the real metal) and Si (space group Fd-3m).", "Magnetism: no moments. No lower state with moments came from a search in r²SCAN, or from a start with high spins in B3LYP.", "r²SCAN had relaxed the crystal to 14.11 Å³ per atom.", "Band gap (B3LYP): none, so it is a metal."]}, "run_times": {"this_calculation": ["r²SCAN single point, 7 runs (9 atoms): from 5 s (112 k-points) to 76 s (360 k-points, spin-polarised, light settings) on 4 vCPUs, summing to 3.4 min.", "r²SCAN relaxation (9 atoms, 396 k-points, 5 steps): 95 s on 4 vCPUs (Intel Xeon).", "B3LYP single point, 3 runs (9 atoms, 112 k-points): from 31 s to 99 s (spin-polarised) on 16 vCPUs (AMD EPYC), summing to 3.2 min.", "B3LYP relaxation (9 atoms, 112 k-points, 7 steps): 2.5 min on 16 vCPUs (AMD EPYC).", "Together these used 1.8 vCPU-hours."]}}